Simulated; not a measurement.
{"formula": "C8H12CuN6O4", "space_group": "P-1", "property": "electric field gradients and quadrupole couplings", "method": {"name": "r²SCAN+rVV10", "program": "dft", "known_error": "In our tests on 74 crystals, none a known magnet or with a U, 83 quadrupole couplings lay typically 10% from the measured ones, but small ones can be far off, and in four salts with nearly degenerate d orbitals Fe's Mössbauer splittings were mostly 1.6 to 3 times too large."}, "notes": ["The gradients are for atoms at rest. Vzz is the tensor's principal value of largest size. A coupling is the size of eQVzz/h, for the isotope's tabulated quadrupole moment Q (Stone, IAEA, INDC(NDS)-0833, 2021). A site's number counts its element's sites in the structure's order.", "The gradients are those of the magnetic state, whose order, uneven filling of the orbitals or slight distortion can give a site a gradient or an asymmetry that the structure's symmetry forbids. Where it makes a site's atoms differ, the largest is given. An NQR line leaves out the hyperfine field of that order, which would split it.", "Our tests had no ²H, and no ¹⁴N in a molecule. Where water or a CH₃, NH₃ or NH₄ group turns, a measured coupling is an average, and can be far smaller.", "The remaining notes are on the crystal's structure and ground state.", "Without a U, the gap in r²SCAN+rVV10 of a compound with moments on an open d shell can be several times too narrow.", "r²SCAN+rVV10 can choose the wrong magnetic order, or give one to a crystal that really has none."], "caution": "Some of these results are doubtful; see the notes after them.", "values": {"sites": {"Cu": {"Vzz_1e21_V_per_m2": -7.53, "asymmetry": 0.54, "Vzz_axis": "at 86° to its shortest bond (to N)", "isotope": "63Cu", "quadrupole_coupling_size_MHz": 40.1, "highest_NQR_line_MHz": 21.0}, "C1": {"Vzz_1e21_V_per_m2": -1.94, "asymmetry": 0.14}, "C2": {"Vzz_1e21_V_per_m2": -2.41, "asymmetry": 0.56}, "C3": {"Vzz_1e21_V_per_m2": -2.14, "asymmetry": 0.09}, "C4": {"Vzz_1e21_V_per_m2": -2.12, "asymmetry": 0.09}, "C5": {"Vzz_1e21_V_per_m2": 3.69, "asymmetry": 0.18}, "C6": {"Vzz_1e21_V_per_m2": -2.42, "asymmetry": 0.57}, "C7": {"Vzz_1e21_V_per_m2": 3.78, "asymmetry": 0.15}, "C8": {"Vzz_1e21_V_per_m2": -2.12, "asymmetry": 0.06}, "O1": {"Vzz_1e21_V_per_m2": -20.7, "asymmetry": 0.34, "isotope": "17O", "quadrupole_coupling_size_MHz": 12.8, "highest_NQR_line_MHz": 3.75}, "O2": {"Vzz_1e21_V_per_m2": 15.2, "asymmetry": 0.77, "isotope": "17O", "quadrupole_coupling_size_MHz": 9.39, "highest_NQR_line_MHz": 2.58}, "O3": {"Vzz_1e21_V_per_m2": 15.2, "asymmetry": 0.86, "isotope": "17O", "quadrupole_coupling_size_MHz": 9.42, "highest_NQR_line_MHz": 2.55}, "O4": {"Vzz_1e21_V_per_m2": -20.5, "asymmetry": 0.37, "isotope": "17O", "quadrupole_coupling_size_MHz": 12.7, "highest_NQR_line_MHz": 3.7}, "N1": {"Vzz_1e21_V_per_m2": -4.62, "asymmetry": 0.16, "isotope": "14N", "quadrupole_coupling_size_MHz": 2.28, "highest_NQR_line_MHz": 1.81}, "N2": {"Vzz_1e21_V_per_m2": -3.92, "asymmetry": 0.81, "isotope": "14N", "quadrupole_coupling_size_MHz": 1.94, "highest_NQR_line_MHz": 1.85}, "N3": {"Vzz_1e21_V_per_m2": -11.8, "asymmetry": 0.26, "isotope": "14N", "quadrupole_coupling_size_MHz": 5.84, "highest_NQR_line_MHz": 4.76}, "N4": {"Vzz_1e21_V_per_m2": -3.92, "asymmetry": 0.8, "isotope": "14N", "quadrupole_coupling_size_MHz": 1.94, "highest_NQR_line_MHz": 1.84}, "N5": {"Vzz_1e21_V_per_m2": -11.7, "asymmetry": 0.27, "isotope": "14N", "quadrupole_coupling_size_MHz": 5.81, "highest_NQR_line_MHz": 4.74}, "N6": {"Vzz_1e21_V_per_m2": -4.57, "asymmetry": 0.17, "isotope": "14N", "quadrupole_coupling_size_MHz": 2.26, "highest_NQR_line_MHz": 1.79}, "H1": {"Vzz_1e21_V_per_m2": 3.04, "asymmetry": 0.08, "isotope": "2H", "quadrupole_coupling_size_MHz": 0.21, "highest_NQR_line_MHz": 0.162}, "H2": {"Vzz_1e21_V_per_m2": 2.96, "asymmetry": 0.1, "isotope": "2H", "quadrupole_coupling_size_MHz": 0.204, "highest_NQR_line_MHz": 0.158}, "H3": {"Vzz_1e21_V_per_m2": 2.87, "asymmetry": 0.11, "isotope": "2H", "quadrupole_coupling_size_MHz": 0.198, "highest_NQR_line_MHz": 0.154}, "H4": {"Vzz_1e21_V_per_m2": 2.72, "asymmetry": 0.07, "isotope": "2H", "quadrupole_coupling_size_MHz": 0.188, "highest_NQR_line_MHz": 0.144}, "H5": {"Vzz_1e21_V_per_m2": 2.74, "asymmetry": 0.07, "isotope": "2H", "quadrupole_coupling_size_MHz": 0.189, "highest_NQR_line_MHz": 0.146}, "H6": {"Vzz_1e21_V_per_m2": 2.78, "asymmetry": 0.09, "isotope": "2H", "quadrupole_coupling_size_MHz": 0.192, "highest_NQR_line_MHz": 0.148}, "H7": {"Vzz_1e21_V_per_m2": 2.95, "asymmetry": 0.09, "isotope": "2H", "quadrupole_coupling_size_MHz": 0.204, "highest_NQR_line_MHz": 0.157}, "H8": {"Vzz_1e21_V_per_m2": 3.05, "asymmetry": 0.08, "isotope": "2H", "quadrupole_coupling_size_MHz": 0.211, "highest_NQR_line_MHz": 0.162}, "H9": {"Vzz_1e21_V_per_m2": 2.73, "asymmetry": 0.07, "isotope": "2H", "quadrupole_coupling_size_MHz": 0.188, "highest_NQR_line_MHz": 0.145}, "H10": {"Vzz_1e21_V_per_m2": 2.77, "asymmetry": 0.08, "isotope": "2H", "quadrupole_coupling_size_MHz": 0.191, "highest_NQR_line_MHz": 0.147}, "H11": {"Vzz_1e21_V_per_m2": 2.79, "asymmetry": 0.08, "isotope": "2H", "quadrupole_coupling_size_MHz": 0.193, "highest_NQR_line_MHz": 0.148}, "H12": {"Vzz_1e21_V_per_m2": 2.91, "asymmetry": 0.11, "isotope": "2H", "quadrupole_coupling_size_MHz": 0.201, "highest_NQR_line_MHz": 0.156}}}, "structure": {"cell": {"a": 7.758, "b": 8.122, "c": 9.757, "alpha": 83.43, "beta": 77.97, "gamma": 78.54}, "sites": [["Cu", "2i", 0.1849, 0.4224, 0.365], ["C", "2i", 0.0718, 0.4045, 0.8133], ["C", "2i", 0.0833, 0.7308, 0.011], ["C", "2i", 0.1936, 0.6481, 0.0986], ["C", "2i", 0.207, 0.1299, 0.5843], ["C", "2i", 0.2463, 0.2399, 0.9864], ["C", "2i", 0.32, 0.0461, 0.6694], ["C", "2i", 0.3767, 0.9201, 0.2931], ["C", "2i", 0.4403, 0.2501, 0.5416], ["O", "2i", 0.0089, 0.8114, 0.6932], ["O", "2i", 0.0638, 0.6218, 0.5499], ["O", "2i", 0.4187, 0.5056, 0.3082], ["O", "2i", 0.4982, 0.2985, 0.1804], ["N", "2i", 0.0839, 0.3045, 0.9316], ["N", "2i", 0.0954, 0.5638, 0.2086], ["N", "2i", 0.1179, 0.7379, 0.5999], ["N", "2i", 0.2838, 0.257, 0.5042], ["N", "2i", 0.4596, 0.5801, 0.7788], ["N", "2i", 0.4666, 0.1245, 0.6414], ["H", "2i", 0.0784, 0.1062, 0.5758], ["H", "2i", 0.1077, 0.8049, 0.9125], ["H", "2i", 0.185, 0.4513, 0.7485], ["H", "2i", 0.2192, 0.251, 0.0992], ["H", "2i", 0.294, 0.1078, 0.9647], ["H", "2i", 0.2737, 0.8528, 0.3526], ["H", "2i", 0.3132, 0.937, 0.7427], ["H", "2i", 0.3353, 0.6413, 0.0877], ["H", "2i", 0.3283, 0.0552, 0.2935], ["H", "2i", 0.347, 0.3149, 0.936], ["H", "2i", 0.4104, 0.8836, 0.1853], ["H", "2i", 0.4634, 0.6698, 0.5006]], "relaxed_in": "r²SCAN+rVV10", "starting_structure": "a measured one from the Crystallography Open Database"}, "ground_state": {"method": "r²SCAN+rVV10", "program": "dft", "energy_above_hull_meV_per_atom": 384, "magnetic_order": "ferromagnetic", "kind_of_order_is_decided_in_this_method": false}, "notes_on_the_results": {"notes": ["By Löwdin's projections, Cu's d orbitals hold 9.35 electrons, and dxy + dx²−y² − (dxz + dyz)/2 − dz² is −0.53, with z along the axis of Vzz. These counts move charge from anions to cations, so they compare only between sites with like neighbours, and to about 0.03 electron. A positive imbalance makes Vzz more positive, but uneven p orbitals, which aren't counted, often outweigh it.", "Where the asymmetry is near 1, Vzz's sign and axis say little.", "The remaining notes are on the crystal's structure and ground state.", "Its volume ends 8% smaller than in the measured structure from which it began. The calculation leaves out thermal and zero-point expansion.", "The magnetic order is undecided, since the lowest states are too close to rank with confidence.", "The gap depends on the order: in r²SCAN+rVV10 and on the same k-points, another state, with opposed spins and no net moment, has a gap that is 0.09 eV wider."]}, "run_times": {"this_property": ["r²SCAN+rVV10 single point with electric field gradients (62 atoms, 90 k-points, spin-polarised): 67 s on 16 vCPUs (AMD EPYC).", "r²SCAN+rVV10 single point (62 atoms, 90 k-points, spin-polarised): 3.6 min on 16 vCPUs (Intel Xeon).", "Together these used 76 vCPU-minutes."]}}